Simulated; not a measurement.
{"formula": "Y3Cu2Ga", "space_group": "P-3m1", "property": "electric field gradients and quadrupole couplings", "method": {"name": "r²SCAN", "program": "dft", "known_error": "In our tests on 74 crystals, 83 quadrupole couplings of various elements lay typically 10% from the measured ones, and within 25% four times in five, though small ones can be far off."}, "notes": ["The gradients are for atoms at rest. Vzz is the tensor's principal value of largest size. A coupling is the size of eQVzz/h, for the isotope's tabulated quadrupole moment Q (Stone, IAEA, INDC(NDS)-0833, 2021). A site's number counts its element's sites in the structure's order."], "caution": "Some of these results are doubtful; see the notes after them.", "structure": {"cell": {"a": 4.961, "c": 12.134}, "sites": [["Y", "2c", 0, 0, 0.2438], ["Y", "2d", "1/3", "2/3", 0.0785], ["Y", "2d", "1/3", "2/3", 0.5842], ["Cu", "1a", 0, 0, 0], ["Cu", "1b", 0, 0, 0.5], ["Cu", "2d", "1/3", "2/3", 0.8327], ["Ga", "2d", "1/3", "2/3", 0.332]], "relaxed_in": "r²SCAN", "starting_structure": "a calculated one from the Alexandria database"}, "values": {"sites": {"Y1": {"Vzz_1e21_V_per_m2": 1.24, "asymmetry": 0.0}, "Y2": {"Vzz_1e21_V_per_m2": -1.15, "asymmetry": 0.0}, "Y3": {"Vzz_1e21_V_per_m2": -0.74, "asymmetry": 0.0}, "Cu1": {"Vzz_1e21_V_per_m2": 0.73, "asymmetry": 0.0, "Vzz_axis": "along c (towards a neighbouring Y)", "isotope": "63Cu", "quadrupole_coupling_size_MHz": 3.9, "highest_NQR_line_MHz": 1.95}, "Cu2": {"Vzz_1e21_V_per_m2": -0.11, "asymmetry": 0.0, "Vzz_axis": "along c (towards a neighbouring Y)", "isotope": "63Cu", "quadrupole_coupling_size_MHz": 0.602, "highest_NQR_line_MHz": 0.301}, "Cu3": {"Vzz_1e21_V_per_m2": 0.25, "asymmetry": 0.0, "Vzz_axis": "along c (towards a neighbouring Y)", "isotope": "63Cu", "quadrupole_coupling_size_MHz": 1.34, "highest_NQR_line_MHz": 0.672}, "Ga": {"Vzz_1e21_V_per_m2": -0.8, "asymmetry": 0.0, "isotope": "69Ga", "quadrupole_coupling_size_MHz": 3.31, "highest_NQR_line_MHz": 1.65}}}, "ground_state": {"method": "r²SCAN", "program": "dft", "energy_above_hull_meV_per_atom": 42, "magnetic_order": "none"}, "notes_on_the_results": {"notes": ["At Cu2, a coarser mesh of k-points changes the gradient by 30%.", "At Cu3, a coarser mesh of k-points changes the gradient by 17%.", "By Löwdin's projections, Cu1's d orbitals hold 9.69 electrons, and dxy + dx²−y² − (dxz + dyz)/2 − dz² is 0.00, with z along the axis of Vzz; Cu2's d orbitals hold 9.73 electrons, and dxy + dx²−y² − (dxz + dyz)/2 − dz² is 0.00, with z along the axis of Vzz; Cu3's d orbitals hold 9.71 electrons, and dxy + dx²−y² − (dxz + dyz)/2 − dz² is 0.00, with z along the axis of Vzz. These counts move charge from anions to cations, so they compare only between sites with like neighbours, and to about 0.03 electron. A positive imbalance makes Vzz more positive, but uneven p orbitals, which aren't counted, often outweigh it.", "At Y1, Y2, Y3 and Ga, a coarser mesh of k-points may change the gradient by up to a quarter, or by 0.04 × 10²¹ V/m² where it is small."]}, "run_times": {"this_property": ["r²SCAN single point with electric field gradients (12 atoms, 882 k-points): 21 s on 16 vCPUs (AMD EPYC).", "r²SCAN single point with electric field gradients (12 atoms, 400 k-points): 27 s on 4 vCPUs (AMD EPYC).", "r²SCAN single point (12 atoms, 400 k-points): 41 s on 4 vCPUs (AMD EPYC).", "Together these used 10 vCPU-minutes."]}}